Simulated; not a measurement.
{"formula": "CsAgMnCl4", "space_group": "P2_1/m", "property": "orbital make-up of the electronic states", "method": {"name": "r²SCAN+U+rVV10 (U = 1.7 eV on Mn), with Löwdin's projections of the states", "program": "our DFT code", "known_error": "In our tests on eleven compounds of Cr to Ni, VASP's U, which acts on other orbitals than our DFT code's, gave the d states 1 to 9 points more of the valence edge, in one made the lowest empty state another band's, and moved the d states' centre up by up to 0.4 eV and the anion's p down by up to 0.6 in the five where those were compared, while another choice of orbitals often changes a share by 10 to 60% of itself."}, "notes": ["Our DFT code projects the states on free atoms' orbitals, made orthogonal by Löwdin's method, and our own script averages over energy, so counts and shares are approximate.", "A shell's centre is the mean energy of the middle 80% of its filled states, over all its element's atoms, and its marks are the means around their 10% and 90% points. Its count includes its share of the bonds, so a formally empty shell has one too.", "Energies are from the valence-band top, and states are counted down to −12 eV, or −17 for Cs 5p and Cl 3p. A shell may have gaps between its marks, so its centre is a mean and needn't be a level. Weight in a distant band can pull a mark far out, and the centre too.", "The U lowers the filled states of the shell that it acts on and raises the empty ones, so these figures depend on its size.", "The shares of the highest filled and the lowest empty state are means over any states that are degenerate with them. Those within 0.3 eV can differ, since a flatter band nearby can outweigh that state.", "The empty d shell of Cs isn't projected on, so the other atoms' shares take in part of that weight.", "These states are calculated without spin–orbit coupling, which would split Cs 5p.", "The remaining notes are on the crystal's structure and ground state.", "In our tests on five chlorides and bromides, the gap in r²SCAN with a U was up to 1.5 eV too narrow.", "r²SCAN+U+rVV10 can choose the wrong magnetic order, or give one to a crystal that really has none."], "caution": "Some of these results are doubtful; see the notes after them.", "values": {"filled_shells": {"Cs 5p": {"electrons_per_atom": 6.0, "centre_eV": -7.06, "lower_mark_eV": -7.2, "upper_mark_eV": -6.7}, "Ag 4d": {"electrons_per_atom": 9.9, "centre_eV": -1.69, "lower_mark_eV": -3.3, "upper_mark_eV": -0.4}, "Mn 3d": {"electrons_per_atom": 5.2, "centre_eV": -2.92, "lower_mark_eV": -4.2, "upper_mark_eV": -0.8}, "Cl 3p": {"electrons_per_atom": 5.7, "centre_eV": -2.45, "lower_mark_eV": -4.0, "upper_mark_eV": -0.7}}, "shares_within_0.3_eV_of_the_valence_band_top_percent": {"Cl 3p": 51, "Ag 4d": 41, "Mn 3d": 7, "the rest": 1}, "shares_within_0.3_eV_of_the_conduction_band_bottom_percent": {"Cl 3p": 10, "Mn 3d": 4, "the rest": 86}, "shares_of_the_highest_filled_state_percent": {"Cl 3p": 57, "Ag 4d": 37, "Mn 3d": 5, "the rest": 1}, "shares_of_the_lowest_empty_state_percent": {"Cl 3p": 7, "Mn 3d": 2, "the rest": 91}}, "structure": {"cell": {"a": 6.171, "b": 7.1, "c": 9.223, "beta": 103.97}, "sites": [["Cs", "2e", 0.2686, 0.25, 0.4209], ["Ag", "2e", 0.633, 0.25, 0.983], ["Mn", "2e", 0.1361, 0.25, 0.8171], ["Cl", "2e", 0.0602, 0.25, 0.0528], ["Cl", "2e", 0.8315, 0.25, 0.608], ["Cl", "4f", 0.3843, -0.0001, 0.7884]], "relaxed_in": "r²SCAN+U+rVV10 (U = 1.7 eV on Mn)", "starting_structure": "a calculated one from the Alexandria database"}, "ground_state": {"method": "r²SCAN+U+rVV10", "program": "our DFT code", "energy_above_hull_meV_per_atom": 78, "magnetic_order": "antiferromagnetic"}, "notes_on_the_results": {"notes": ["The highest energy at which Cs 5p holds most of the states is −6.88 eV, and the next band begins 2.30 eV above that.", "The rest of the states lies in shells that aren't named, such as most elements' outer s, or in no orbital, as between the atoms. At the conduction-band bottom it is so large that the named shells are a poor description. Most metals' empty p shells aren't projected on, so their neighbours' counts and shares take in part of that weight."]}, "run_times": {"this_property": ["Our DFT code, r²SCAN+U+rVV10 single point with density of states (14 atoms, 60 k-points, 560-point k-mesh for the density of states, spin-polarised): 3.8 min on 16 vCPUs (Intel Xeon)."]}}